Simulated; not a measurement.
{"formula": "BaSe3", "space_group": "P-42_1m", "property": "band gap", "method": {"name": "HSE06, without phonons or spin–orbit coupling, but for the values that name the coupling", "program": "dft", "known_error": "In our tests on 150 semiconductors to which it gave 1 to 4 eV, HSE06 missed the measured gap by 0.3 eV on average, and was up to about 1 eV too narrow in ionic ones."}, "notes": ["HSE06's band edges were sought on its k-mesh, at points where the ground state's bands lie at or near their edges, and where its own levels pointed to a narrower gap. So a place that symmetry doesn't fix is usually taken from those bands, and is only rough.", "In our tests on 16 gaps under 4 eV, HSE06 with the coupling was 0.2 eV narrower than measured on average, and it can be 1 eV narrower in an ionic crystal.", "Coordinates of k are in the reciprocal axes of the conventional cell."], "caution": "The crystal's structure or ground state is in some doubt; see the notes after the results.", "structure": {"cell": {"a": 7.298, "c": 4.231}, "sites": [["Ba", "2a", 0, 0, 0], ["Se", "2c", 0, 0.5, 0.171], ["Se", "4e", 0.1916, 0.6916, 0.485]], "relaxed_in": "r²SCAN+rVV10", "starting_structure": "a measured one from the Crystallography Open Database"}, "values": {"band_gap_eV": 1.91, "gap_type": "indirect", "valence_top_at": "Γ", "conduction_bottom_at": "near k = (0, 0, 0.14)", "least_direct_gap_eV": 1.99, "least_direct_gap_at": "Γ", "band_gap_with_spin_orbit_eV": 1.85}, "measured": ["Measured: band gap 1.6 eV (powder, optical absorption edge).", "Measured: smallest direct gap 1.7 eV (powder, optical absorption edge)."], "ground_state": {"method": "r²SCAN+rVV10", "program": "dft", "energy_above_hull_meV_per_atom": 0, "band_gap_eV": 1.32, "magnetic_order": "none"}, "notes_on_the_results": {"notes": ["At their nearest, the two edges' k-points lie 0.21 Å⁻¹ apart.", "The gap with spin–orbit coupling is HSE06's, less the 0.06 eV that the coupling takes from the gap in r²SCAN on this structure.", "The remaining notes are on the crystal's structure and ground state.", "Learned potentials relaxed some other structures of this formula and put them higher, and DFT didn't calculate them, so one may still be lower."]}, "run_times": {"this_property": ["HSE06 single point with band energies (8 atoms, 64 k-points, bands at 1 k-point): 1.8 min on 16 vCPUs (Intel Xeon).", "r²SCAN single point, 2 runs (8 atoms): 3 s (48 k-points) and 17 s (160 k-points) on 4 vCPUs.", "r²SCAN single point with band energies, 4 runs (8 atoms, 48 k-points): from 4 s (bands at 6 k-points) to 12 s (bands at 47 k-points) on 4 vCPUs (AMD EPYC), summing to 26 s.", "r²SCAN+SOC single point with band energies (8 atoms, 48 k-points, with a search for the band edges): 2.8 min on 16 vCPUs (AMD EPYC).", "Together these used 76 vCPU-minutes.", "Of these, the runs added for a study of the band edges with spin–orbit coupling used 48 vCPU-minutes."]}}